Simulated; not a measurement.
{"formula": "RhF3", "space_group": "C2/c", "property": "effective masses", "method": {"name": "r²SCAN without spin–orbit coupling or phonons, as the bare bands' conductivity masses, averaged over each edge's carriers at 300 K", "program": "The DFT code and BoltzTraP2 26.3.1", "known_error": "We have no test on the edges of a gap that may lie between d levels, whose masses depend strongly on the functional."}, "notes": ["A carrier's mass is the harmonic mean over directions.", "The distance to the next band is the least at one k-point, among the states within 0.1 eV of the edge.", "Coordinates of k are in the reciprocal axes of the conventional cell."], "caution": "Some of these results are doubtful; see the notes after them.", "values": {"electron_mass_mₑ": 0.88, "electron_masses_by_direction_mₑ": {"at 4° from the normal to the bc plane": 0.32, "at 4° from c": 5.5, "along b": 8.9}, "electron_density_of_states_mass_mₑ": 2.5, "effective_density_of_conduction_states_at_300_K_per_cm3": 9.9e+19, "conduction_bottom_at": "Γ", "distance_to_the_next_conduction_band_eV": 0.48, "hole_mass_mₑ": 3.0, "hole_masses_by_direction_mₑ": {"at 5° from the normal to the bc plane": 1.8, "at 5° from c": 4.3, "along b": 5.0}, "hole_density_of_states_mass_mₑ": 3.6, "effective_density_of_valence_states_at_300_K_per_cm3": 1.7e+20, "valence_top_at": "zone-boundary point k = (1, 0, 0)", "distance_to_the_next_valence_band_eV": 0.08}, "structure": {"cell": {"a": 16.143, "b": 5.112, "c": 5.355, "beta": 105.53}, "sites": [["Rh", "8f", 0.1219, 0.2452, 0.8732], ["F", "4c", 0.25, 0.25, 0], ["F", "4e", 0, 0.8554, 0.25], ["F", "8f", 0.0973, 0.4189, 0.1781], ["F", "8f", 0.1429, 0.0905, 0.5598]], "relaxed_in": "r²SCAN", "starting_structure": "a guess, made by putting other elements into another crystal's structure, and relaxing or resizing it with learned potentials"}, "ground_state": {"method": "r²SCAN", "program": "dft", "energy_above_hull_meV_per_atom": 100, "magnetic_order": "none"}, "notes_on_the_results": {"notes": ["The gap of these bands, 0.61 eV, is well under HSE06's with spin–orbit coupling, 2.34, but HSE06 can overstate the gaps of such compounds, so either may be the nearer.", "The remaining notes are on the crystal's structure and ground state.", "The crystal lies 100 meV per atom above another structure of this formula, a measured one (COD 2310599) in space group R-3c.", "In our tests on compounds of Rh, Ir, Pd, Pt or Au with oxygen or a halogen, so narrow a gap in r²SCAN was typically 45 to 65% narrower than HSE06's, which may itself be too wide."]}, "run_times": {"this_property": ["r²SCAN single point with band energies, 6 runs (16 atoms, 120 k-points): from 8 s (bands at 21 k-points) to 46 s (bands at 320 k-points) on 16 vCPUs (Intel Xeon), summing to 1.9 min.", "BoltzTraP2, band interpolation and Boltzmann transport (16 atoms, 6 bands, 616 irreducible k-points): 29 s on 4 vCPUs (AMD EPYC).", "Together these used 32 vCPU-minutes."]}}